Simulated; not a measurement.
{"formula": "MgZrPtAg", "space_group": "F-43m", "property": "Bader charges", "method": {"name": "r²SCAN, with Bader's analysis of the density", "program": "our DFT code", "known_error": "In our tests on over 100 crystals, our DFT code's and VASP's mean charges of an element differed by 0.01 e in the median, and by about 0.3 e at most, in perchlorates, where our DFT code's match a calculation with all the electrons."}, "notes": ["A Bader charge is not an oxidation state: in a salt it's usually smaller, and in an alloy it also counts how the atoms share the space.", "Our own script averages the atoms' charges, and gives any maximum of the density on a bond between two like atoms of a non-metal or metalloid to those atoms.", "Electrons between the atoms, as in an electride, count as an atom's unless the density has a maximum there.", "The values leave out spin–orbit coupling."], "values": {"mean_charges_e": {"Mg": 1.59, "Zr": 1.69, "Pt": -2.25, "Ag": -1.03}, "mean_basin_volumes_Å3": {"Mg": 5.7, "Zr": 13.9, "Pt": 29.6, "Ag": 22.6}}, "structure": {"cell": {"a": 6.601}, "sites": [["Mg", "4a", 0, 0, 0], ["Zr", "4b", 0.5, 0.5, 0.5], ["Pt", "4c", 0.25, 0.25, 0.25], ["Ag", "4d", 0.75, 0.75, 0.75]], "relaxed_in": "r²SCAN", "starting_structure": "a calculated one from the Open Quantum Materials Database"}, "ground_state": {"method": "r²SCAN", "program": "our DFT code", "energy_above_hull_meV_per_atom": 102, "magnetic_order": "none"}, "run_times": {"this_property": ["Our DFT code, r²SCAN single point with Bader charges (4 atoms, 14×14×14 k-mesh): 17 s on 4 vCPUs (Intel Xeon)."]}}